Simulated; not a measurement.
{"formula": "Sm3AuO6", "space_group": "P-1", "property": "Seebeck coefficient against doping and temperature", "of": {"carriers": "holes"}, "method": {"name": "Boltzmann equation at a constant relaxation time, on r²SCAN's bands with spin–orbit coupling", "program": "VASP 6.6.1 and BoltzTraP2 26.3.1", "known_error": "In our only tests with gaps over 1 eV in r²SCAN, on three oxides and TiCoSb, whose gaps reach 2.2 eV, it fell short of all 14 measured coefficients, typically by a third."}, "notes": ["The bands are VASP's, with its own PAW files, since our DFT code can't give spin–orbit coupling with the PAW files that we made to hold 4f in the core. So their gap without the coupling can differ from the ground state's.", "BoltzTraP2 interpolated the bands from 334 k-points that symmetry leaves distinct, and misses further points near the edges by about 1 meV.", "Each mass is that of one parabolic band with as many holes and the same conductivity or Seebeck coefficient.", "The values without an axis are for grains of all orientations side by side. In so low a symmetry the axes are the conductivity's principal ones, which are found anew at each doping and temperature.", "While one sign of carrier conducts, the coefficient depends on how the relaxation time changes with energy, and not on its length. The second set of values has scattering in proportion to the density of states, which in doped crystals missed measurements by more, nearly always falling short, and sometimes had the wrong sign.", "The highest power factor is sought among the dopings of 10¹⁷ to 10²¹ per cm³ that give the coefficient the carriers' own sign, and leave the Fermi level within 0.5 eV of the gap.", "Doping only moves the Fermi level in the static crystal's bands, which is crude at 10²¹ per cm³. Phonon drag and polarons are left out, and whether the crystal can be so doped or so heated isn't calculated.", "The remaining notes are on the crystal's structure and ground state.", "Sm is calculated as trivalent, with its 4f electrons held in the core, so their moment and levels are left out. Its PAW file is pslibrary's, regenerated with an added f projector that was set by agreement with VASP.", "Sm's empty 4f level may really lie below the conduction band, and narrow the gap.", "The gap in r²SCAN is usually too narrow, unless a real 4f level lies inside it.", "The ground state's values with spin–orbit coupling are our DFT code's without it, plus the changes that VASP finds in r²SCAN, since our DFT code can't add it with our PAW files that hold 4f electrons in the core."], "values": {"net_doping_per_cm3": [1e+18, 1e+19, 1e+20, 1e+21], "seebeck_coefficient_microvolt_per_K": {"300 K": [633, 436, 250, 100], "600 K": [733, 535, 339, 152], "900 K": [776, 578, 380, 185]}, "seebeck_coefficient_with_scattering_by_density_of_states_microvolt_per_K": {"300 K": [530, 334, 154, 49], "600 K": [652, 454, 260, 93], "900 K": [713, 515, 318, 130]}, "seebeck_coefficient_by_axis_microvolt_per_K": {"best conducting": {"300 K": [641, 444, 258, 106], "600 K": [738, 540, 343, 153], "900 K": [776, 578, 380, 183]}, "second": {"300 K": [642, 444, 257, 106], "600 K": [740, 542, 346, 157], "900 K": [781, 583, 385, 189]}, "third": {"300 K": [598, 400, 211, 53], "600 K": [694, 496, 300, 124], "900 K": [759, 561, 364, 180]}}, "conductivity_over_relaxation_time_1e18_per_ohm_m_s": {"300 K": [0.013, 0.13, 1.3, 10], "600 K": [0.0097, 0.096, 0.95, 8.2], "900 K": [0.007, 0.07, 0.69, 6.1]}, "conductivity_over_relaxation_time_by_axis_1e18_per_ohm_m_s": {"best conducting": {"300 K": [0.017, 0.17, 1.6, 15], "600 K": [0.013, 0.13, 1.3, 12], "900 K": [0.0097, 0.097, 0.96, 8.5]}, "second": {"300 K": [0.015, 0.15, 1.5, 13], "600 K": [0.012, 0.12, 1.2, 10], "900 K": [0.0089, 0.089, 0.88, 7.9]}, "third": {"300 K": [0.0071, 0.071, 0.65, 3.5], "600 K": [0.0038, 0.038, 0.36, 2.5], "900 K": [0.0024, 0.024, 0.23, 1.9]}}, "fermi_level_below_the_valence_band_top_eV": {"300 K": [-0.12, -0.06, 0.01, 0.1], "600 K": [-0.31, -0.19, -0.07, 0.07], "900 K": [-0.53, -0.35, -0.17, 0.02]}, "conductivity_mass_in_electron_masses": {"300 K": [2.2, 2.2, 2.2, 2.7], "600 K": [2.9, 2.9, 3.0, 3.4], "900 K": [4.0, 4.0, 4.1, 4.6]}, "seebeck_mass_in_electron_masses": {"300 K": [3.0, 3.0, 3.1, 3.6], "600 K": [3.2, 3.2, 3.2, 3.1], "900 K": [3.0, 3.0, 3.0, 2.8]}, "highest_power_factor_over_relaxation_time_1e10_W_per_m_K2_s": {"300 K": 11, "600 K": 19, "900 K": 21}, "doping_at_that_power_factor_per_cm3": {"300 K": 6e+20, "600 K": 7e+20, "900 K": 9e+20}, "seebeck_coefficient_at_that_power_factor_microvolt_per_K": {"300 K": 134, "600 K": 176, "900 K": 192}, "gap_of_these_bands_eV": 2.19}, "structure": {"cell": {"a": 3.727, "b": 5.629, "c": 7.073, "alpha": 90.74, "beta": 103.02, "gamma": 91.11}, "sites": [["Sm", "1a", 0, 0, 0], ["Sm", "2i", 0.3896, 0.471, 0.7335], ["Au", "1b", 0, 0, 0.5], ["O", "2i", 0.1293, 0.7923, 0.2954], ["O", "2i", 0.1555, 0.3003, 0.3835], ["O", "2i", 0.4834, 0.7443, 0.9792]], "relaxed_in": "r²SCAN", "starting_structure": "a measured one from the Crystallography Open Database"}, "ground_state": {"method": "r²SCAN", "program": "our DFT code", "energy_above_hull_meV_per_atom": 0, "magnetic_order_without_4f_moments": "none"}, "notes_on_the_results": {"notes": ["The bands have a gap of 2.19 eV, against a gap of 2.23 eV without spin–orbit coupling. The 4f electrons of Sm are held in the core. That leaves out their moments, which would scatter the carriers, and their levels, which may lie in the gap and trap them.", "Within 0.3 eV of their top, the valence bands have maxima at the zone-boundary point k = (−0.5, 0.5, 0.5) (one valley) and at the zone-boundary point k = (0, 0.5, −0.5) (one valley, 0.04 eV lower). Here k is in the reciprocal axes of the conventional cell. Valleys with a barrier of under 15 meV between them count as one."]}, "run_times": {"this_property": ["VASP, r²SCAN single point (10 atoms, 32 k-points, light settings): 51 s on 4 vCPUs (AMD EPYC).", "VASP, r²SCAN single point (10 atoms, 144 k-points): 1.8 min on 16 vCPUs (AMD EPYC).", "VASP, r²SCAN single point with band energies (10 atoms, 72 k-points, bands at 260 k-points): 3.1 min on 16 vCPUs (AMD EPYC).", "VASP, r²SCAN+SOC single point with band energies, 2 runs (10 atoms, 72 k-points): 18 min (bands at 146 k-points) and 30 min (bands at 224 k-points) on 16 vCPUs (AMD EPYC).", "BoltzTraP2, band interpolation and Boltzmann transport (10 atoms, 8 bands, 334 irreducible k-points): 4 s on 4 vCPUs (Intel Xeon).", "BoltzTraP2, band interpolation and search for valleys (10 atoms, 8 bands, 334 irreducible k-points): 2 s on 4 vCPUs (Intel Xeon).", "Together these used 14 vCPU-hours."]}}